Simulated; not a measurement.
{"formula": "Li3Ca2PaSe6", "space_group": "C2/m", "property": "Bader charges", "method": {"name": "r²SCAN, with Bader's analysis of the density", "program": "our DFT code", "known_error": "In our tests on over 100 crystals, our DFT code's and VASP's mean charges of an element differed by 0.01 e in the median, and by about 0.3 e at most, in perchlorates, where our DFT code's match a calculation with all the electrons."}, "notes": ["A Bader charge is not an oxidation state: in a salt it's usually smaller, and in an alloy it also counts how the atoms share the space.", "Our own script averages the atoms' charges, and gives any maximum of the density on a bond between two like atoms of a non-metal or metalloid to those atoms.", "The values leave out spin–orbit coupling.", "The remaining notes are on the crystal's structure and ground state.", "Few compounds of Pa have been made, so a missing competing phase is likelier than usual.", "The gap in r²SCAN is typically 20 to 30% too narrow, by our tests.", "With spin–orbit coupling a gap in r²SCAN is usually too narrow, so it needn't be nearer the real one than the gap without."], "structure": {"cell": {"a": 7.121, "b": 12.389, "c": 6.872, "beta": 109.95}, "sites": [["Li", "2a", 0, 0, 0], ["Li", "4g", 0, 0.3446, 0], ["Ca", "4h", 0, 0.168, 0.5], ["Pa", "2d", 0, 0.5, 0.5], ["Se", "4i", 0.2627, 0, 0.7477], ["Se", "8j", 0.2413, 0.342, 0.7542]], "relaxed_in": "r²SCAN", "starting_structure": "a calculated one from the Alexandria database"}, "values": {"mean_charges_e": {"Li": 0.91, "Ca": 1.49, "Pa": 2.19, "Se": -1.32}, "mean_basin_volumes_Å3": {"Li": 4.2, "Ca": 13.6, "Pa": 19.7, "Se": 37.6}}, "ground_state": {"method": "r²SCAN", "program": "our DFT code", "energy_above_hull_meV_per_atom": 0, "magnetic_order": "none"}, "run_times": {"this_property": ["Our DFT code, r²SCAN single point with Bader charges (12 atoms, 135 k-points): 67 s on 4 vCPUs (Intel Xeon)."]}}